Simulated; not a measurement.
{"formula": "Ba3ZnSi2", "space_group": "P2_1/c", "property": "orbital make-up of the electronic states", "method": {"name": "r²SCAN, with Löwdin's projections of the states", "program": "our DFT code", "known_error": "In our tests on 61 crystals, our DFT code and VASP agreed within 0.05 eV on a centre and 1 point on a share nine times in ten, but another choice of orbitals often changes a share by 10 to 60% of itself, and typically moves a centre by 0.1 eV, or by 0.3 for an early metal's d and 0.7 for a metal's p."}, "notes": ["Our DFT code projects the states on free atoms' orbitals, made orthogonal by Löwdin's method, and our own script averages over energy, so counts and shares are approximate.", "A shell's centre is the mean energy of the middle 80% of its filled states, over all its element's atoms, and its marks are the means around their 10% and 90% points. Its count includes its share of the bonds, so a formally empty shell has one too.", "In our tests against measurement (in arXiv:1505.05245 and arXiv:2007.11150), r²SCAN put the d states of Zn and Cd 1.6 to 3.2 eV too high.", "Energies are from the valence-band top, and states are counted down to −17 eV. A shell may have gaps between its marks, so its centre is a mean and needn't be a level. Weight in a distant band can pull a mark far out, and the centre too.", "The shares of the highest filled and the lowest empty state are means over any states that are degenerate with them. Those within 0.3 eV can differ, since a flatter band nearby can outweigh that state.", "The rest of the states lies in shells that aren't named, such as most elements' outer s, or in no orbital, as between the atoms. Most metals' empty p shells aren't projected on, so their neighbours' counts and shares take in part of that weight.", "The empty d shell of Ba is projected on for the shares, and not for the counts.", "The d shell of Ba is wide enough to take in part of the neighbours' states, so its weight in the filled states can be too high.", "These states are calculated without spin–orbit coupling, which would split Ba 5p."], "values": {"filled_shells": {"Ba 5p": {"electrons_per_atom": 6.0, "centre_eV": -13.96, "lower_mark_eV": -14.3, "upper_mark_eV": -13.6}, "Zn 3d": {"electrons_per_atom": 10.0, "centre_eV": -7.22, "lower_mark_eV": -7.8, "upper_mark_eV": -6.8}, "Si 3p": {"electrons_per_atom": 4.3, "centre_eV": -1.13, "lower_mark_eV": -3.3, "upper_mark_eV": -0.4}}, "shares_within_0.3_eV_of_the_valence_band_top_percent": {"Si 3p": 68, "Ba 5d": 24, "Zn 3d": 1, "the rest": 7}, "shares_within_0.3_eV_of_the_conduction_band_bottom_percent": {"Ba 5d": 77, "Si 3p": 7, "the rest": 16}, "shares_of_the_highest_filled_state_percent": {"Si 3p": 73, "Ba 5d": 19, "Zn 3d": 1, "the rest": 7}, "shares_of_the_lowest_empty_state_percent": {"Ba 5d": 82, "Si 3p": 8, "the rest": 10}}, "structure": {"cell": {"a": 8.002, "b": 11.314, "c": 10.596, "beta": 109.53}, "sites": [["Ba", "4e", 0.2068, 0.0245, 0.3872], ["Ba", "4e", 0.2463, 0.0638, 0.9784], ["Ba", "4e", 0.29, 0.7234, 0.1869], ["Zn", "4e", 0.2177, 0.1786, 0.6729], ["Si", "4e", 0.0312, 0.7068, 0.3774], ["Si", "4e", 0.4487, 0.0455, 0.7259]], "relaxed_in": "r²SCAN", "starting_structure": "a calculated one from the Alexandria database"}, "ground_state": {"method": "r²SCAN", "program": "our DFT code", "energy_above_hull_meV_per_atom": 42, "magnetic_order": "none"}, "notes_on_the_results": {"notes": ["The highest energy at which Ba 5p holds most of the states is −13.56 eV, and the next band begins 5.20 eV above that.", "The remaining notes are on the crystal's structure and ground state.", "At its size, the gap in r²SCAN is typically 20 to 40% too narrow, by our tests, and can be under half the real one."]}, "run_times": {"this_property": ["Our DFT code, r²SCAN single point with density of states, 2 runs (24 atoms, 36 k-points, 240-point k-mesh for the density of states): 1.9 to 2.1 min each on 16 vCPUs (AMD EPYC).", "Of these, the runs added for the analysis of the shells (methods run: r²SCAN) used 30 vCPU-minutes.", "Of these, the runs added for the analysis of the band edges (methods run: r²SCAN) used 34 vCPU-minutes.", "A calculation may also rest on runs that weren't added for it."]}}